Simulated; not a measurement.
{"formula": "LaAg3(CN)6·3H2O", "space_group": "P6_3/mcm", "property": "Bader charges", "method": {"name": "r²SCAN+rVV10, with Bader's analysis of the density", "program": "our DFT code", "known_error": "In our tests on over 100 crystals, our DFT code's and VASP's mean charges of an element differed by 0.01 e in the median, and by about 0.3 e at most, in perchlorates, where our DFT code's match a calculation with all the electrons."}, "notes": ["A Bader charge is not an oxidation state: in a salt it's usually smaller, and in an alloy it also counts how the atoms share the space.", "Our own script averages the atoms' charges, and gives any maximum of the density on a bond between two like atoms of a non-metal or metalloid to those atoms.", "The remaining notes are on the crystal's structure and ground state.", "r²SCAN+rVV10 puts Cu's and Ag's filled d levels too high, so such a compound's gap is typically 0.6 to 1.1 eV too narrow, and can close."], "caution": "The crystal's structure or ground state is in some doubt; see the notes after the results.", "structure": {"cell": {"a": 6.389, "c": 19.421}, "sites": [["Ag", "6f", 0.5, 0, 0], ["La", "2a", 0, 0, 0.25], ["C", "12k", 0.3563, 0, 0.0939], ["O", "6g", 0.6112, 0, 0.25], ["N", "12k", 0.279, 0, 0.148], ["H", "12k", 0.4797, 0, 0.7098]], "relaxed_in": "r²SCAN+rVV10", "starting_structure": "a measured one from the Crystallography Open Database"}, "values": {"mean_charges_e": {"Ag": 0.46, "La": 2.35, "C": 0.86, "O": -1.25, "N": -1.49, "H": 0.63}, "mean_basin_volumes_Å3": {"Ag": 22.4, "La": 17.7, "C": 12.5, "O": 17.3, "N": 19.3, "H": 2.0}}, "ground_state": {"method": "r²SCAN+rVV10", "program": "our DFT code", "energy_above_hull_meV_per_atom": 321, "magnetic_order": "none"}, "notes_on_the_results": {"notes": ["The remaining notes are on the crystal's structure and ground state.", "Its volume ends 7% smaller than in the measured structure from which it began."]}, "run_times": {"this_property": ["Our DFT code, r²SCAN+rVV10 single point with Bader charges (50 atoms, 72 k-points): 24 s on 16 vCPUs (AMD EPYC)."]}}